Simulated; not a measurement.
{"title": "Selective deposition: MoO₂Cl₂ [dichlorodioxomolybdenum] on a layer of the inhibitor butanal on bare W(110)", "layer": {"each_molecule_binds_by": "butanal → C₄H₇O* + ½ H₂", "molecules_in_the_full_cell": 6, "molecules_per_nm2": 4.0, "note": "The layer is taken as given here, whether or not it would form and last at a process's temperature."}, "notation": "A star marks what is bound to the surface, and an inhibitor's group is written as its formula in square brackets.", "series": [{"series": "Selective deposition: MoO₂Cl₂ [dichlorodioxomolybdenum] on a layer of butanal on each surface", "what_changes": "the surface"}, {"series": "Selective deposition: each precursor on a layer of butanal on bare W(110)", "what_changes": "the precursor"}, {"series": "Selective deposition: MoO₂Cl₂ [dichlorodioxomolybdenum] on a layer of each inhibitor on bare W(110)", "what_changes": "the inhibitor"}], "method": {"slab": "The slab was cut from the bulk crystal, with 4 atomic layers. The lowest 2 are held at the bulk's places. Its pattern was then repeated in a wider cell. Learned potentials proposed the layer's packing. For this record DFT relaxed all but the 42 held atoms of the slab's 156 (W₈₄C₂₄H₄₂O₆), in a periodic cell of 12.94 by 12.94 Å at 118° (1.48 nm²) that is 27.5 Å high. Those atoms and that height are the full layer's.", "dft": "Plane-wave PAW DFT, with a cutoff of 540 eV (around which the plane waves fade out), a 2×2 mesh of k-points shifted from Γ by 0.5 and 0.5 of a step, Gaussian smearing of 0.2 eV and a dipole correction. Each gas is one molecule in a box, at the same cutoff. Structures were converged on r²SCAN+rVV10's own forces, to 0.05 eV/Å, or at worst 0.1, unless a doubt says otherwise, by our optimiser, in which a learned potential only chooses the next point. Each energy is then a single point with a search for lower electronic states, magnetic ones included. The values in optB88-vdW and rev-vdW-DF2 are such single points on r²SCAN+rVV10's structures, and not those methods' own minima or saddles.", "search": "The structures were proposed by the potential PET-MAD (PET-MAD-S 1.6, learned from r²SCAN without spin), with D3(BJ) added. For binding, the whole precursor was dropped on the layer from up to 32 starts, and the lowest were briefly annealed with the layer. A reaction's own start counts as bound too, unless the potential's way in to it has a hump that would hinder it. A lower start behind such a hump is noted, or listed as a reaction if it binds by over 1.8 eV. Each search's energies count from the lowest, in DFT, of a few forms of the layer alone, among them any lower one that it had itself made. These reactions were searched, unless a note says otherwise: the sort that is fastest on the clean face and up to two others, at the roomiest places that the layer leaves, and the likeliest of a few sorts of attack on the inhibitor. For each, the precursor was lowered into the layer from up to 32 starts, held with its bonds half made, and annealed. The lowest structures were climbed to saddles, or scanned along those bonds. Where the top was low, the precursor was also drawn back out by stages, to look for a higher point on its way in. DFT then converged the best path's top and its products, but didn't follow the path between them. A saddle has a negative curvature in DFT along the reacting bonds, and may have soft unstable motions besides. Where none was reached, the top is a structure that springs held, without the springs' energy, which can lie above or below the true saddle. Where the way in has a top too, the values are for the one whose free energy at 500 K is estimated to be higher, and each rate takes whichever is higher by its own method and temperature. A second learned potential also annealed some of the best structures, and its structure is used where DFT found that clearly lower. A lower pose or path, or another reaction altogether, may exist.", "states": "All of these are r²SCAN+rVV10's, unless a key names another method. An atom's number is its place in the cell, and a bonded neighbour is any atom within about 1.3 times the sum of the covalent radii, which at a saddle can be a mere contact. Energies count from the surface before the step, with any arriving gas far away. Atoms' moments are Hirshfeld's. The dipole is the whole cell's, and is positive where its positive end is on top. The room above a site is the mean distance to the inhibitors' nearest heavy atom from points 1.5, 3 and 4.5 Å above it, each counted up to 6 Å. Positions are those of the precursor and the atoms that hold it, with the vacuum along +z.", "rates": "Rates are by transition-state theory, from each named method's energies on r²SCAN+rVV10's structures, with a value for each temperature. The spread is the range of the methods' logarithms. rev-vdW-DF2 and optB88-vdW are close kin, so their agreement shows little. Gases are ideal, with their translation, rigid rotation, symmetry number and spin. Vibrations from the clean face are r²SCAN+rVV10's harmonic ones for the same sort of state without the inhibitor, so they leave out any entropy that crowding takes. Estimated vibrations come from a rule of ours, which turns a gas's rigid motions into soft vibrations and is fitted to calculated ones, so their prefactors are only typical ones. On 919 calculated states, most of them outside that fit, it misses the free energy's thermal part by 12% on average (about 13-fold in a rate at 280 °C), and by far more with bulky ligands, so it's shifted to match a like calculated state where there is one. Every site is taken to cover 0.2 nm², to match the calculated one, to ignore its neighbours and to trap each molecule that strikes it while it's empty. Desorption follows from that by detailed balance. “At once” marks a constant over kT/h, about 10¹³ s⁻¹, where this theory fails and no spread is given. A reaction's rate is how fast an unreacted site is converted for good, if that were its only reaction. A product can fall back until its by-product leaves, or until a further step uses it up, which is assumed to take a second. Only the time that a site spends unreacted is counted, so a rate can exceed that step's. A reaction with no barrier, whose product lies below the bound molecule, is taken straight from the gas, with no wait as that molecule, so its rate is an upper limit. The rate includes the wait for a molecule, so it can't exceed the collisions, and methods that all reach that limit may still differ on the barrier. Tunnelling, other conformers and a weakly bound molecule's free gliding are left out, so the spread isn't the whole error. These are single steps on an ideal face, and not rates of growth."}, "known_errors": ["This method's transition states missed our check against measurements: r²SCAN+rVV10 put 18 of 19, mostly of small molecules on silicon and metals, lower against the gas than experiments do, and was off by 0.38 eV on average (76% of their mean size, or 3.7 decades in a rate at 250 °C), and rev-vdW-DF2 by 0.30 eV (59%). A second check judged r²SCAN+rVV10's mean errors by pass marks that we fixed beforehand. Its measurements are mostly of small molecules, and its desorptions mostly of weakly bound ones, near 200 K. The 55 free-energy barriers to desorption from metals were 22% off, mostly too high, which passes, but is no better than guessing one value for all (rev-vdW-DF2 was 30% off, mostly too low, and misses). Without Au and Ag r²SCAN+rVV10's error is 32%, which would miss. The 31 on bare oxides and graphite were 18% off, which passes (rev-vdW-DF2 was 29% off, and misses). The 20 prefactors of desorption were 1.5 decades off, mostly too high, which only just passes, but is no better than guessing one value for all. The 16 free-energy barriers to a first reaction on metals were 26% off, mostly too low, which misses (rev-vdW-DF2 was 26% off, mostly too low, and misses). The 14 free-energy barriers to a layer's decomposition on metals were 51% off, mostly too high, which misses, and is no better than guessing one value for all (rev-vdW-DF2 was 50% off, and misses). The worst was four times too high, in a perfect layer that left its fragments no free site, and 3 more layers gave no value. The 10 chances that a precursor reacts at a collision were 4.2 decades off, too high in 8, which misses, and is no better than guessing one value for all (rev-vdW-DF2 was 4.0 decades off, too high in 8, and misses). About half of those references are our estimates from the dose that saturates a face, whereas the calculation is for its best site. The 12 chances that H₂ or CH₄ reacts at a collision with a metal were 1.6 decades off, too high in 12, which passes (rev-vdW-DF2 was 1.0 decades off, too high in 10, and passes). The 43 full layers' densities were 27% off, which misses. On metals the outcome was right for 42 of 43 molecules that react on heating, and 18 of 27 that leave whole, which misses. Another 5 of its slowest cases hadn't ended. No rate was checked for a precursor of Mo, Ru or Hf, on a native oxide, or for any precursor on a layer.", "The layer is one packing in a small periodic cell, on an ideal slab, and a missing molecule repeats in every cell. A real layer has a range of gaps, and boundaries and dirt, and can spread aside to make room. A co-reactant can also change it, as by hydrolysing a silane's remaining ligands. So these numbers don't say whether a real film grows. No barrier in a layer has been checked against a measurement.", "Forty cases on layers were searched again, from another seed and with twice the effort. In r²SCAN+rVV10, 76 bound states moved by 0.06 eV on average (5% of the binding), and three were lower by 0.2 to 0.9 eV. 126 reactions' tops moved by 0.15 eV (13% of their mean distance from the gas's level): 12 were lower by 0.2 to 1.3 eV, and 14 higher by 0.2 to 1.0. So the fastest rate at 250 °C moved over a hundredfold on 17 of 75 faces. Both searches share their potentials and their rules for sites, and can miss the same path.", "Outside the rates, energies are electronic ones, extrapolated to no smearing, with no zero-point, thermal or entropy terms and no spin–orbit coupling. They hold for this slab and coverage, and the slab's size wasn't varied for this case.", "These are calculated steps on ideal slabs, and no forecast of whether or where a film grows, even where the methods agree. A rule that we built on such steps called 22 of 50 published cases of selective deposition rightly (44%), where always saying “no selectivity” gets 25."], "on_the_full_layer": {"the_layer_alone": {"room_above_the_roomiest_site_Å": 1.9, "work_function_eV": 3.83, "dipole_e_Å": 0.98}, "binding": {"value": {"quantity": "adsorption energy of the whole precursor, which is negative where it binds", "eV": {"r²SCAN+rVV10": -1.62, "optB88-vdW": -1.35, "rev-vdW-DF2": -1.1}, "agreement": "The slab's 3 methods with dispersion agree on the sign, and span 0.52 eV, or 32% of r²SCAN+rVV10's value."}, "held_by": "bonding of its O to the face's W and bonding of its Mo to an inhibitor's O", "shortest_distances_Å": {"its Mo to an inhibitor's O": 2.12, "its O to the face's W": 1.91}, "height_of_its_Mo_above_the_undisturbed_layer's_highest_heavy_atom_Å": -1.0, "bader_charge_of_the_bound_molecule_e": -0.72}, "reactions": [{"sort": "scission of its Mo–Cl bond", "equation": "MoO₂Cl₂ → MoO₂Cl* + Cl*", "outcome": "DFT converged a saddle, which in the learned potential leads from the whole precursor to the products. On the way in between the inhibitors, the potential found no hump that lay above both its own top of the reaction and a level 1.1 eV under the gas.", "values": [{"quantity": "energy of the saddle, from the layer and the gas apart", "eV": {"r²SCAN+rVV10": -0.66, "optB88-vdW": -0.36, "rev-vdW-DF2": -0.15}, "agreement": "The slab's 3 methods with dispersion agree on the sign, and span 0.51 eV, or 77% of r²SCAN+rVV10's value."}, {"quantity": "barrier, from the bound precursor to the saddle", "eV": {"r²SCAN+rVV10": 0.96, "optB88-vdW": 1.0, "rev-vdW-DF2": 0.95}, "agreement": "The slab's 3 methods with dispersion span 0.05 eV, or 5% of r²SCAN+rVV10's value."}, {"quantity": "reaction energy with all the products on the surface, from the layer and the gas apart", "eV": {"r²SCAN+rVV10": -1.39, "optB88-vdW": -1.05, "rev-vdW-DF2": -0.92}, "agreement": "The slab's 3 methods with dispersion agree on the sign, and span 0.47 eV, or 34% of r²SCAN+rVV10's value."}], "states": [{"state": "the reaction's top", "energy_eV": -0.66, "lengths_Å": {"Mo157–Cl161": 2.51, "Mo157–W73": 3.67, "Cl161–W77": 3.03}, "height_of_its_Mo_above_the_undisturbed_layer's_highest_heavy_atom_Å": -1.2, "bonded_neighbours_Å": {"W73": "O158 1.97, 10 W at 2.65 to 3.30", "W77": "O149 2.14, 10 W at 2.63 to 3.28, C148 2.68", "Mo157": "O159 1.68, O158 1.88, O149 2.15, Cl160 2.33, Cl161 2.51", "Cl161": "Mo157 2.51"}, "bader_charges_e": {"W73": 0.45, "W77": 0.32, "Mo157": 2.22, "Cl161": -0.64}, "moments_muB": {"cell": 0.93, "W73": 0.0, "W77": 0.0, "Mo157": 0.81, "Cl161": 0.02}, "work_function_eV": 4.33, "dipole_e_Å": 0.58}, {"state": "the products on the surface", "energy_eV": -1.39, "lengths_Å": {"Mo157–Cl161": 3.56, "Mo157–W73": 2.88, "Cl161–W77": 2.52}, "height_of_its_Mo_above_the_undisturbed_layer's_highest_heavy_atom_Å": -2.1, "bonded_neighbours_Å": {"W73": "O158 1.94, 10 W at 2.67 to 3.27, Mo157 2.88", "W77": "O149 2.16, Cl161 2.52, 10 W at 2.60 to 3.31", "Mo157": "O159 1.68, O158 1.86, O149 2.11, Cl160 2.38, W76 2.82, W73 2.88, W72 3.32", "Cl161": "W78 2.43, W77 2.52, W74 2.61"}, "bader_charges_e": {"W73": 0.41, "W77": 0.37, "Mo157": 1.88, "Cl161": -0.61}, "work_function_eV": 4.16, "dipole_e_Å": 0.72}]}, {"sort": "scission of its Mo–O bond", "equation": "MoO₂Cl₂ → MoOCl₂* + O*", "outcome": "DFT converged a saddle, which in the learned potential leads from the whole precursor to the products. That top lies below the bound precursor, so no barrier from there was found.", "doubts": ["Some of these results are doubtful; see the notes after them."], "values": [{"quantity": "energy of the saddle, from the layer and the gas apart", "eV": {"r²SCAN+rVV10": -2.08, "optB88-vdW": -1.54, "rev-vdW-DF2": -1.29}, "agreement": "The slab's 3 methods with dispersion agree on the sign, and span 0.79 eV, or 38% of r²SCAN+rVV10's value."}, {"quantity": "that top less the same reaction's on the clean face, each from its own reactants apart, in its own cell and at its own best site, which needn't be the same one", "eV": {"r²SCAN+rVV10": 2.94, "optB88-vdW": 2.75, "rev-vdW-DF2": 3.08}, "agreement": "The slab's 3 methods with dispersion agree on the sign, and span 0.33 eV, or 11% of r²SCAN+rVV10's value."}, {"quantity": "reaction energy with all the products on the surface, from the layer and the gas apart", "eV": {"r²SCAN+rVV10": -2.19, "optB88-vdW": -1.94, "rev-vdW-DF2": -1.74}, "agreement": "The slab's 3 methods with dispersion agree on the sign, and span 0.45 eV, or 21% of r²SCAN+rVV10's value."}], "states": [{"state": "the reaction's top", "energy_eV": -2.08, "lengths_Å": {"Mo157–O159": 2.57, "Mo157–W73": 3.05, "O159–W76": 3.43}, "height_of_its_Mo_above_the_undisturbed_layer's_highest_heavy_atom_Å": -1.9, "bonded_neighbours_Å": {"W73": "O159 1.98, 10 W at 2.62 to 3.22, Mo157 3.05", "W76": "O158 1.90, 10 W at 2.65 to 3.25, Mo157 3.26", "Mo157": "O158 1.90, O149 2.10, Cl160 2.37, Cl161 2.39, W73 3.05, W77 3.12, W76 3.26", "O159": "W73 1.98, W72 2.08, W68 2.37"}, "bader_charges_e": {"W73": 0.31, "W76": 0.57, "Mo157": 1.72, "O159": -1.18}, "moments_muB": {"cell": 1.87, "W73": -0.03, "W76": 0.04, "Mo157": 1.58, "O159": 0.01}, "work_function_eV": 4.4, "dipole_e_Å": 0.52}, {"state": "the products on the surface", "energy_eV": -2.19, "lengths_Å": {"Mo157–O159": 3.14, "Mo157–W73": 2.97, "O159–W76": 3.76}, "height_of_its_Mo_above_the_undisturbed_layer's_highest_heavy_atom_Å": -2.2, "bonded_neighbours_Å": {"W73": "O159 2.03, 10 W at 2.64 to 3.27, Mo157 2.97", "W76": "O158 2.02, 10 W at 2.70 to 3.18, Mo157 2.90", "Mo157": "O158 1.78, O149 2.04, Cl161 2.35, Cl160 2.41, W77 2.87, W76 2.90, W73 2.97", "O159": "W72 2.02, W73 2.03, W68 2.05"}, "bader_charges_e": {"W73": 0.38, "W76": 0.4, "Mo157": 1.61, "O159": -1.16}, "work_function_eV": 4.34, "dipole_e_Å": 0.57}], "positions_Å": {"the reaction's top": "W68 5.04 2.14 12.70; W72 7.67 0.52 12.65; W73 7.59 3.33 12.61; W76 10.25 1.59 12.81; W77 9.99 4.40 12.72; O149 10.46 4.34 14.65; Mo157 8.90 3.12 15.35; O158 9.99 1.71 14.69; O159 7.04 2.00 13.97; Cl160 9.82 4.15 17.29; Cl161 7.62 1.95 16.99"}, "notes_on_the_results": {"doubts": ["The search moved inhibitors by up to 1.7 Å across the face, and the energies include that. No barrier to those moves was calculated, so the layer may block more than this shows."]}}, {"sort": "an attack at the O that anchors the inhibitor, with a ligand going to the face's W", "equation": "[C₄H₇O]* + MoO₂Cl₂ → Cl* + [C₄H₇O]MoO₂Cl*", "outcome": "DFT converged a saddle, which in the learned potential leads from the whole precursor to the products.", "values": [{"quantity": "energy of the saddle, from the layer and the gas apart", "eV": {"r²SCAN+rVV10": -0.64, "optB88-vdW": -0.22, "rev-vdW-DF2": -0.1}, "agreement": "The slab's 3 methods with dispersion agree on the sign, and span 0.54 eV, or 84% of r²SCAN+rVV10's value."}, {"quantity": "barrier, from the bound precursor to the saddle", "eV": {"r²SCAN+rVV10": 0.98, "optB88-vdW": 1.14, "rev-vdW-DF2": 1.0}, "agreement": "The slab's 3 methods with dispersion span 0.16 eV, or 16% of r²SCAN+rVV10's value."}, {"quantity": "reaction energy with all the products on the surface, from the layer and the gas apart", "eV": {"r²SCAN+rVV10": -1.55, "optB88-vdW": -1.07, "rev-vdW-DF2": -0.99}, "agreement": "The slab's 3 methods with dispersion agree on the sign, and span 0.56 eV, or 36% of r²SCAN+rVV10's value."}], "states": [{"state": "the reaction's top", "energy_eV": -0.64, "lengths_Å": {"Mo157–O113": 2.32, "Mo157–Cl160": 2.75, "Cl160–W72": 2.71, "O113–W72": 2.19}, "height_of_its_Mo_above_the_undisturbed_layer's_highest_heavy_atom_Å": -1.4, "bonded_neighbours_Å": {"W72": "O113 2.19, 10 W at 2.66 to 3.35, Cl160 2.71", "O113": "C112 1.43, W71 2.12, W72 2.19, Mo157 2.32", "Mo157": "O158 1.67, O159 1.88, O101 2.13, O113 2.32, Cl161 2.38, Cl160 2.75", "Cl160": "W72 2.71, Mo157 2.75"}, "bader_charges_e": {"W72": 0.38, "O113": -1.21, "Mo157": 2.28, "Cl160": -0.63}, "moments_muB": {"cell": 0.61, "W72": -0.01, "O113": 0.0, "Mo157": 0.59, "Cl160": 0.0}, "work_function_eV": 4.24, "dipole_e_Å": 0.65}, {"state": "the products on the surface", "energy_eV": -1.55, "lengths_Å": {"Mo157–O113": 2.33, "Mo157–Cl160": 3.7, "Cl160–W72": 2.51, "O113–W72": 2.19}, "height_of_its_Mo_above_the_undisturbed_layer's_highest_heavy_atom_Å": -1.3, "bonded_neighbours_Å": {"W72": "O113 2.19, Cl160 2.51, 10 W at 2.65 to 3.23", "O113": "C112 1.42, W71 2.18, W72 2.19, Mo157 2.33", "Mo157": "O158 1.68, O159 1.87, O101 2.11, O113 2.33, Cl161 2.31", "Cl160": "W73 2.44, W72 2.51, W68 2.62"}, "bader_charges_e": {"W72": 0.39, "O113": -1.21, "Mo157": 2.15, "Cl160": -0.61}, "moments_muB": {"cell": 0.23, "W72": 0.0, "O113": 0.01, "Mo157": 0.23, "Cl160": 0.0}, "work_function_eV": 4.02, "dipole_e_Å": 0.84}], "notes_on_the_results": {"doubts": ["Its own way in had a hump, which isn't counted, since in the learned potential another pose gets to the face more easily. No path between the two was searched."]}}], "rates": {"celsius": [250, 400, 550], "gas_pressure_Pa": 10, "log10_collisions_with_a_site_per_second": [4.2, 4.2, 4.1], "the_whole_molecule": {"vibrations": "estimated", "entropy_of_adsorption_J_per_mol_K_at_400_C_and_1_bar": -193, "desorption": {"log10_prefactor_per_second_at_400_C": 18.0, "arrhenius_activation_energy_eV_at_400_C": {"r²SCAN+rVV10": 1.49, "rev-vdW-DF2": 0.97, "optB88-vdW": 1.23}, "log10_rate_constant_per_second": {"r²SCAN+rVV10": [3.6, 6.8, 8.8], "rev-vdW-DF2": [8.6, 10.7, 12.0], "optB88-vdW": [6.1, 8.8, 10.5], "spread": [5.0, 3.9, 3.2]}}, "log10_share_of_sites_taken_if_it_did_not_react": {"r²SCAN+rVV10": [-0.1, -2.7, -4.7], "rev-vdW-DF2": [-4.4, -6.6, -7.9], "optB88-vdW": [-1.9, -4.7, -6.4], "spread": [4.3, 3.9, 3.2]}}, "reactions": [{"equation": "MoO₂Cl₂ → MoO₂Cl* + Cl*", "note": "By r²SCAN+rVV10 at 250 °C its product mostly falls back, so its rate rests on the assumed further step, and would be higher if that is quicker.", "vibrations": "from the clean face and estimated", "over_its_transition_state_from_the_bound_molecule": {"log10_prefactor_per_second_at_400_C": 13.2, "log10_rate_constant_per_second": {"r²SCAN+rVV10": [3.4, 5.6, 7.0], "rev-vdW-DF2": [3.5, 5.7, 7.1], "optB88-vdW": [3.1, 5.3, 6.8], "spread": [0.4, 0.4, 0.3]}}, "log10_rate_per_site_per_second_if_it_were_the_only_reaction": {"r²SCAN+rVV10": [-2.3, -4.4, -6.1], "rev-vdW-DF2": [-6.1, -7.9, -9.0], "optB88-vdW": [-4.9, -7.0, -8.2], "spread": [3.8, 3.5, 2.9]}}, {"equation": "MoO₂Cl₂ → MoOCl₂* + O*", "note": "By r²SCAN+rVV10 at 400 °C its product mostly falls back, so its rate rests on the assumed further step, and would be higher if that is quicker.", "vibrations": "estimated", "over_its_transition_state_from_the_bound_molecule": {"log10_rate_constant_per_second": {"r²SCAN+rVV10": ["at once", "at once", "at once"], "rev-vdW-DF2": ["at once", "at once", "at once"], "optB88-vdW": ["at once", "at once", "at once"]}}, "log10_reverse_rate_constant_per_second": {"r²SCAN+rVV10": [11.7, 12.0, 12.2], "rev-vdW-DF2": [8.3, 9.4, 10.1], "optB88-vdW": [8.8, 9.8, 10.4], "spread": [3.4, 2.6, 2.1]}, "log10_rate_of_first_reaching_its_product_per_site_per_second": {"r²SCAN+rVV10": [4.2, 4.2, 4.1], "rev-vdW-DF2": [4.2, 4.2, 4.1], "optB88-vdW": [4.2, 4.2, 4.1], "spread": [0.0, 0.0, 0.0]}, "log10_rate_per_site_per_second_if_it_were_the_only_reaction": {"r²SCAN+rVV10": [4.2, 1.6, -1.2], "rev-vdW-DF2": [1.8, -1.7, -4.0], "optB88-vdW": [3.6, -0.3, -2.8], "spread": [2.4, 3.3, 2.8]}}, {"equation": "[C₄H₇O]* + MoO₂Cl₂ → Cl* + [C₄H₇O]MoO₂Cl*, where the inhibitor's group is in square brackets", "note": "By r²SCAN+rVV10 at 250 °C its product mostly falls back, so its rate rests on the assumed further step, and would be higher if that is quicker.", "vibrations": "estimated", "over_its_transition_state_from_the_bound_molecule": {"log10_prefactor_per_second_at_400_C": 13.2, "log10_rate_constant_per_second": {"r²SCAN+rVV10": [3.2, 5.4, 6.9], "rev-vdW-DF2": [3.0, 5.3, 6.8], "optB88-vdW": [1.7, 4.3, 5.9], "spread": [1.5, 1.1, 1.0]}}, "log10_rate_per_site_per_second_if_it_were_the_only_reaction": {"r²SCAN+rVV10": [-0.8, -3.2, -5.2], "rev-vdW-DF2": [-5.5, -7.4, -8.6], "optB88-vdW": [-4.7, -6.8, -8.1], "spread": [4.7, 4.2, 3.4]}}]}}, "on_the_layer_with_one_molecule_missing": {"the_layer_alone": {"room_above_the_roomiest_site_Å": 3.1, "work_function_eV": 3.88, "dipole_e_Å": 0.94}, "binding": {"value": {"quantity": "adsorption energy of the whole precursor, which is negative where it binds", "eV": {"r²SCAN+rVV10": -4.26, "optB88-vdW": -3.75, "rev-vdW-DF2": -3.67}, "agreement": "The slab's 3 methods with dispersion agree on the sign, and span 0.59 eV, or 14% of r²SCAN+rVV10's value."}, "held_by": "bonding of its O to the face's W, bonding of its Mo to an inhibitor's O, bonding of its Mo to the face's W and bonding of its Cl to the face's W", "shortest_distances_Å": {"its Mo to an inhibitor's O": 2.06, "its O to the face's W": 1.96}, "height_of_its_Mo_above_the_undisturbed_layer's_highest_heavy_atom_Å": -2.3, "bader_charge_of_the_bound_molecule_e": -1.42}, "reactions": [{"sort": "scission of its Mo–Cl bond", "equation": "MoO₂Cl₂ → MoO₂Cl* + Cl*", "outcome": "DFT converged a saddle. On the way in between the inhibitors, the potential found no hump that lay above both its own top of the reaction and a level 1.1 eV under the gas.", "doubts": ["Some of these results are doubtful; see the notes after them."], "values": [{"quantity": "energy of the saddle, from the layer and the gas apart", "eV": {"r²SCAN+rVV10": -4.22, "optB88-vdW": -3.6, "rev-vdW-DF2": -3.57}, "agreement": "The slab's 3 methods with dispersion agree on the sign, and span 0.65 eV, or 15% of r²SCAN+rVV10's value."}, {"quantity": "barrier, from the bound precursor to the saddle", "eV": {"r²SCAN+rVV10": 0.03, "optB88-vdW": 0.14, "rev-vdW-DF2": 0.1}, "agreement": "The slab's 3 methods with dispersion span 0.11 eV."}, {"quantity": "reaction energy with all the products on the surface, from the layer and the gas apart", "eV": {"r²SCAN+rVV10": -4.23, "optB88-vdW": -3.64, "rev-vdW-DF2": -3.6}, "agreement": "The slab's 3 methods with dispersion agree on the sign, and span 0.63 eV, or 15% of r²SCAN+rVV10's value."}], "states": [{"state": "the reaction's top", "energy_eV": -4.22, "lengths_Å": {"Mo145–Cl148": 2.74, "Mo145–W83": 2.52, "Cl148–W83": 2.6}, "height_of_its_Mo_above_the_undisturbed_layer's_highest_heavy_atom_Å": -2.6, "bonded_neighbours_Å": {"W83": "Mo145 2.52, Cl148 2.60, 10 W at 2.65 to 3.27", "Mo145": "O147 1.85, O146 1.94, Cl149 2.37, Cl148 2.74, W83 2.52, W66 2.77, W78 2.87, W67 3.11", "Cl148": "W79 2.55, W83 2.60, W80 2.82, Mo145 2.74"}, "bader_charges_e": {"W83": 0.08, "Mo145": 1.47, "Cl148": -0.61}, "work_function_eV": 4.2, "dipole_e_Å": 0.69}, {"state": "the products on the surface", "energy_eV": -4.23, "lengths_Å": {"Mo145–Cl148": 3.19, "Mo145–W83": 2.51, "Cl148–W83": 2.65}, "height_of_its_Mo_above_the_undisturbed_layer's_highest_heavy_atom_Å": -2.6, "bonded_neighbours_Å": {"W83": "Mo145 2.51, Cl148 2.65, 10 W at 2.70 to 3.25", "Mo145": "O147 1.88, O146 1.93, Cl149 2.35, W83 2.51, W66 2.77, W78 2.87, W67 3.13", "Cl148": "W80 2.48, W79 2.51, W83 2.65"}, "bader_charges_e": {"W83": 0.1, "Mo145": 1.4, "Cl148": -0.6}, "moments_muB": {"cell": 0.74, "W83": -0.05, "Mo145": 0.63, "Cl148": 0.03}, "work_function_eV": 4.33, "dipole_e_Å": 0.58}], "notes_on_the_results": {"doubts": ["Its saddle wasn't followed down to the reactants and the products."]}}, {"sort": "the reaction of a pose as DFT relaxed it", "equation": "MoO₂Cl₂ → its products* (Mo–Cl parted)", "outcome": "A pose that the learned potential had reached from the gas, with springs keeping the precursor whole, reacted as DFT relaxed it. No barrier before that pose was searched for.", "values": [{"quantity": "reaction energy with all the products on the surface, from the layer and the gas apart", "eV": {"r²SCAN+rVV10": -4.63, "optB88-vdW": -3.96, "rev-vdW-DF2": -3.98}, "agreement": "The slab's 3 methods with dispersion agree on the sign, and span 0.67 eV, or 14% of r²SCAN+rVV10's value."}], "states": [{"state": "the products on the surface", "energy_eV": -4.63, "height_of_its_Mo_above_the_undisturbed_layer's_highest_heavy_atom_Å": -2.6, "bonded_neighbours_Å": {"Mo145": "O146 1.84, O101 2.03, O147 2.12, Cl148 2.35, W66 2.64, W83 2.67, W78 2.93, W67 3.07"}, "bader_charges_e": {"Mo145": 1.56}, "work_function_eV": 4.39, "dipole_e_Å": 0.53}], "positions_Å": {"the products on the surface": "W67 -0.76 10.91 12.67; W78 -3.09 7.09 12.75; W79 -5.90 8.72 12.73; W80 -5.95 11.50 12.66; W83 -3.35 9.80 12.57; W84 -3.36 12.59 12.82; Mo145 -1.99 8.98 14.71; O146 -3.04 7.47 14.71; O147 -2.37 10.94 14.00; Cl148 -1.55 9.64 16.92; Cl149 -5.01 10.08 14.62"}}], "not_searched": ["No further reaction was searched, since in the learned potential the precursor reacts freely with the face itself."], "note_on_the_rates": "The bound precursor hardly leaves at these temperatures, so its metal is taken up however slowly it then reacts.", "rates": {"celsius": [250, 400, 550], "gas_pressure_Pa": 10, "log10_collisions_with_a_site_per_second": [4.2, 4.2, 4.1], "the_whole_molecule": {"vibrations": "estimated", "entropy_of_adsorption_J_per_mol_K_at_400_C_and_1_bar": -193, "desorption": {"log10_prefactor_per_second_at_400_C": 18.0, "arrhenius_activation_energy_eV_at_400_C": {"r²SCAN+rVV10": 4.13, "rev-vdW-DF2": 3.54, "optB88-vdW": 3.62}, "log10_rate_constant_per_second": {"r²SCAN+rVV10": [-21.8, -12.9, -7.3], "rev-vdW-DF2": [-16.1, -8.5, -3.7], "optB88-vdW": [-16.9, -9.1, -4.2], "spread": [5.7, 4.4, 3.6]}}, "log10_share_of_sites_taken_if_it_did_not_react": {"r²SCAN+rVV10": [0.0, 0.0, 0.0], "rev-vdW-DF2": [0.0, 0.0, 0.0], "optB88-vdW": [0.0, 0.0, 0.0], "spread": [0.0, 0.0, 0.0]}}, "reactions": [{"equation": "MoO₂Cl₂ → MoO₂Cl* + Cl*", "note": "By r²SCAN+rVV10 at 250 °C its product mostly falls back, so its rate rests on the assumed further step, and would be higher if that is quicker, as when its parts move apart on the metal or one of them desorbs.", "vibrations": "from the clean face and estimated", "over_its_transition_state_from_the_bound_molecule": {"log10_prefactor_per_second_at_400_C": 13.2, "log10_rate_constant_per_second": {"r²SCAN+rVV10": [12.3, 12.5, 12.7], "rev-vdW-DF2": [11.7, 12.0, 12.3], "optB88-vdW": [11.3, 11.7, 12.0], "spread": [1.0, 0.8, 0.7]}}, "log10_rate_per_site_per_second_if_it_were_the_only_reaction": {"r²SCAN+rVV10": [-0.3, -0.2, -0.2], "rev-vdW-DF2": [-0.6, -0.5, -0.4], "optB88-vdW": [-1.1, -0.8, -0.7], "spread": [0.8, 0.6, 0.5]}}, {"equation": "MoO₂Cl₂ → its products* (Mo–Cl parted)", "note": "No barrier was found on the path to its product, so its rate is an upper limit.", "vibrations": "estimated", "log10_chance_that_a_colliding_molecule_reacts_before_it_leaves": {"r²SCAN+rVV10": [0.0, 0.0, 0.0], "rev-vdW-DF2": [0.0, 0.0, 0.0], "optB88-vdW": [0.0, 0.0, 0.0], "spread": [0.0, 0.0, 0.0]}, "log10_rate_per_site_per_second_if_it_were_the_only_reaction": {"r²SCAN+rVV10": [4.2, 4.2, 4.1], "rev-vdW-DF2": [4.2, 4.2, 4.1], "optB88-vdW": [4.2, 4.2, 4.1], "spread": [0.0, 0.0, 0.0]}}]}}, "run_times": ["annealing of the layer with the learned potential PET-MAD and D3(BJ), 2 runs (144 to 156 atoms): 312 to 613 s each on 16 vCPUs (AMD EPYC).", "search for the precursor's poses on the layer with the learned potential PET-MAD and D3(BJ), 2 runs (149 to 161 atoms): 669 to 756 s each on 16 vCPUs (AMD EPYC).", "search for the precursor's reaction in the layer with the learned potential PET-MAD and D3(BJ), 4 runs (149 to 161 atoms): 1,884 to 3,486 s each on 16 vCPUs (AMD EPYC, Intel Xeon).", "r²SCAN+rVV10 relaxation of a molecule in the DFT code, with the learned potential PET-MAD choosing the steps (5 atoms): 22 s on 8 vCPUs (AMD EPYC).", "r²SCAN+rVV10 single point of a molecule in the DFT code, with a search for lower electronic states (5 atoms): 33 s on 8 vCPUs (AMD EPYC).", "r²SCAN+rVV10 relaxation, with the learned potential PET-MAD choosing the steps, 23 runs (144 to 161 atoms): 98 to 1,222 s each on 16 vCPUs (AMD EPYC, Intel Xeon).", "anneals by molecular dynamics, and relaxations with a learned potential, and not DFT, 9 runs (149 to 161 atoms): 71 to 208 s each on one shared H100.", "r²SCAN+rVV10 single point, with a search for lower electronic states, 13 runs (144 to 161 atoms): 1,054 to 7,613 s each on 16 vCPUs (AMD EPYC, Intel Xeon).", "r²SCAN+rVV10 relaxation, with the learned potential PET-MAD choosing the steps, 2 runs (149 to 161 atoms): 445 to 566 s each on 32 vCPUs (AMD EPYC, Intel Xeon).", "r²SCAN+rVV10 single point, with a search for lower electronic states, 5 runs (149 to 161 atoms): 304 to 1,439 s each on 32 vCPUs (AMD EPYC, Intel Xeon).", "r²SCAN+rVV10 search for a saddle in the DFT code, with the learned potential PET-MAD choosing the steps, 8 runs (149 to 161 atoms): 424 to 2,463 s each on 16 vCPUs (AMD EPYC, Intel Xeon).", "r²SCAN+rVV10 search for a saddle in the DFT code, with the learned potential PET-MAD choosing the steps, 3 runs (161 atoms): 1,465 to 2,446 s each on 32 vCPUs (AMD EPYC, Intel Xeon).", "rev-vdW-DF2 single point, with a search for lower electronic states, 7 runs (144 to 161 atoms): 434 to 1,357 s each on 16 vCPUs (AMD EPYC, Intel Xeon).", "optB88-vdW single point, with a search for lower electronic states, 7 runs (144 to 161 atoms): 540 to 1,559 s each on 16 vCPUs (AMD EPYC, Intel Xeon).", "rev-vdW-DF2 single point of a molecule in the DFT code, with a search for lower electronic states (5 atoms): 16 s on 8 vCPUs (AMD EPYC).", "optB88-vdW single point of a molecule in the DFT code, with a search for lower electronic states (5 atoms): 15 s on 8 vCPUs (AMD EPYC).", "rev-vdW-DF2 single point, with a search for lower electronic states, 6 runs (149 to 161 atoms): 260 to 965 s each on 32 vCPUs (Intel Xeon).", "optB88-vdW single point, with a search for lower electronic states, 6 runs (149 to 161 atoms): 282 to 1,095 s each on 32 vCPUs (AMD EPYC, Intel Xeon)."]}